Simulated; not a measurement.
{"formula": "Sr2BiIn3O8", "space_group": "R3m", "property": "band gap under pressure", "method": {"name": "r²SCAN, from cells of slightly less and more volume with the shape and atoms relaxed, at 0 K", "program": "dft", "known_error": "In our tests of r²SCAN on nine mostly stiff crystals without moments, the gap's dE/d ln V was on average 1.0 eV from the measured one and its dE/dP 7 meV per GPa, though a soft crystal's error per GPa can be many times that."}, "notes": ["The slopes leave out spin–orbit coupling, which can change them.", "The remaining notes are on the crystal's structure and ground state.", "With spin–orbit coupling a gap in r²SCAN is usually too narrow, so it needn't be nearer the real one than the gap without."], "structure": {"cell": {"a": 6.616, "c": 17.718}, "sites": [["Sr", "3a", 0, 0, 0], ["Sr", "3a", 0, 0, 0.3737], ["Bi", "3a", 0, 0, 0.6177], ["In", "9b", 0.1705, 0.8295, 0.8306], ["O", "3a", 0, 0, 0.232], ["O", "3a", 0, 0, 0.7783], ["O", "9b", 0.1505, 0.8495, 0.0975], ["O", "9b", 0.1705, 0.8295, 0.569]], "relaxed_in": "r²SCAN", "starting_structure": "a calculated one from the Alexandria database"}, "values": {"gap_slope_with_pressure_meV_per_GPa": 33.0, "gap_slope_with_log_volume_eV": -3.23, "least_direct_gap_slope_with_log_volume_eV": -3.37, "hydrostatic_bulk_modulus_GPa": 97.8}, "ground_state": {"method": "r²SCAN", "program": "dft", "energy_above_hull_meV_per_atom": 97, "band_gap_eV": 2.84, "band_gap_with_spin_orbit_eV": 2.57, "magnetic_order": "none"}, "notes_on_the_results": {"notes": ["With 2% less and more volume (steps of 0.02 in ln V), and the shape and atoms relaxed, the pressure changes by +2.07 and −1.84 GPa, which is a bulk modulus of 97.8 GPa. Each 1% of volume changes a by 0.28% and c by 0.44%.", "The r²SCAN gap changes by +64 meV when squeezed and by −65 meV when stretched, so dE/d ln V is −3.23 eV and dE/dP is 33.0 meV per GPa.", "The least direct gap changes by +67 meV when squeezed and by −67 meV when stretched, so its dE/d ln V is −3.37 eV and its dE/dP is 34.4 meV per GPa.", "The remaining notes are on the crystal's structure and ground state.", "Without spin–orbit coupling, a wide gap in r²SCAN of an oxide of Bi is typically within about 10% of the measured edge of absorption."]}, "run_times": {"this_property": ["r²SCAN relaxation in a fixed cell, 5 runs (14 atoms, 6×6×6 k-mesh): from 12 s (3 steps) to 20 s (5 steps) on 16 vCPUs (AMD EPYC), summing to 83 s.", "r²SCAN single point with band energies, 3 runs (14 atoms, 50 k-points, bands at 27 k-points): 12 to 17 s each on 4 vCPUs (AMD EPYC), summing to 45 s.", "Together these used 25 vCPU-minutes."]}}